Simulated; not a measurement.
{"formula": "BaPtSb", "space_group": "P6_3/mmc", "property": "plasma frequency and Fermi velocity", "method": {"name": "r²SCAN+rVV10", "program": "The DFT code and BoltzTraP2 26.3.1", "known_error": "In our tests on 28 metals, its plasma frequencies missed the measured ones by 13% in the median and were mostly too high, most of all in the magnets Fe and FeSn, at 1.7 and 2.6 times the measured."}, "notes": ["BoltzTraP2 interpolated the bands from 680 irreducible k-points. The sums over the Fermi surface are at 300 K, without spin–orbit coupling. The plasma frequency is Drude's, unscreened. All electrons are taken to have one mean free path λ, which isn't calculated. Correlations that make electrons heavier are left out."], "structure": {"cell": {"a": 4.552, "c": 9.817}, "sites": [["Ba", "2a", 0, 0, 0], ["Pt", "2c", "1/3", "2/3", 0.25], ["Sb", "2d", "1/3", "2/3", 0.75]], "relaxed_in": "r²SCAN+rVV10", "starting_structure": "a calculated one from the Alexandria database"}, "values": {"plasma_frequency_eV": 4.3, "rms_fermi_velocity_1e5_m_per_s": 4.6, "resistivity_times_mean_free_path_1e-16_ohm_m2": 16.2, "lowest_plasma_frequency_eV": 1.18, "highest_plasma_frequency_eV": 5.2, "resistivity_times_mean_free_path_along_best_axis_1e-16_ohm_m2": 11.4, "resistivity_times_mean_free_path_along_worst_axis_1e-16_ohm_m2": 96.2}, "ground_state": {"method": "r²SCAN+rVV10", "program": "dft", "energy_above_hull_meV_per_atom": 7, "magnetic_order": "none"}, "notes_on_the_results": {"notes": ["The plasma frequency is 5.20 eV in the ab plane and 1.18 along c, with a root mean square of 4.30. On their own k-mesh, these sums have 0.98 states per eV and atom at the Fermi level.", "The resistivity times λ is 11.4 × 10⁻¹⁶ Ω m² in the ab plane and 96.2 along c, with a harmonic mean of 16.2.", "The remaining notes are on the crystal's structure and ground state.", "The crystal lies 7 meV per atom above another structure of this formula, one from the Materials Project in space group P-6m2."]}, "run_times": {"this_property": ["r²SCAN+rVV10 single point with band energies, 2 runs (6 atoms, 324 k-points): 19 s (bands at 42 k-points) and 40 s (bands at 108 k-points) on 4 vCPUs (Intel Xeon).", "r²SCAN+rVV10 single point with band energies, 5 runs (6 atoms, 324 k-points): from 9 s (bands at 264 k-points) to 29 s (bands at 680 k-points) on 16 vCPUs, summing to 74 s.", "BoltzTraP2, band interpolation and Boltzmann transport, 4 runs (6 atoms, 4 bands): from 6 s (42 irreducible k-points) to 8 s (680 irreducible k-points) on 4 vCPUs (Intel Xeon), summing to 28 s.", "Together these used 26 vCPU-minutes."]}}